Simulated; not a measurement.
{"formula": "CsGdTe4", "space_group": "P4/nbm", "property": "magnetocrystalline anisotropy and orbital moments", "method": {"name": "r²SCAN with spin–orbit coupling, in the projected form, by second variation, and then self-consistently", "program": "dft", "known_error": "On insulators of Gd and Eu in our tests, the results that passed our checks missed the measured anisotropy by up to 0.4 meV for each such atom. r²SCAN has no unique form for spins that can tilt. On 60 random magnets with small cells, in the DFT code but with older PAW data and coarser k-meshes, the spin–orbit part in its multicollinear form, which we trust less, differed from the projected form's by a median of 21%, and had the other sign for 6."}, "notes": ["In the calculated order, spins are opposed in half of the Gd–Gd pairs at 4.86 Å and in all at 6.88 Å. The real crystal's pattern can be another.", "A half-filled f shell has next to no orbital moment, so its own anisotropy is small. In our tests on gadolinium and on compounds of it and of europium, the results that passed our checks missed the measured anisotropy by up to 0.4 meV for each such atom in insulators, in r²SCAN, and by up to 1.8 in metals, in PBEsol.", "The anisotropy is for 0 K, and includes the dipolar energy. We haven't tested the orbital moments against measurements.", "The remaining notes are on the crystal's structure and ground state.", "r²SCAN+rVV10 can choose the wrong magnetic order, or give one to a crystal that really has none."], "caution": "The crystal's structure or ground state is in some doubt; see the notes after the results.", "structure": {"origin_choice": 2, "cell": {"a": 6.879, "c": 9.424}, "sites": [["Cs", "2a", 0.25, 0.25, 0], ["Gd", "2b", 0.25, 0.25, 0.5], ["Te", "8m", 0.1061, 0.8939, 0.3048]], "relaxed_in": "r²SCAN+rVV10", "starting_structure": "a measured one from the Crystallography Open Database"}, "values": {"anisotropy_constant_MJ_per_m3": 0.18, "anisotropy_energy_meV_per_magnetic_atom": 0.25, "easy_axis": "[110]", "hard_axis": "c", "direction_is_clear_of_the_known_error": false, "orbital_moments_μB": {"spins along [110]": {"Gd": 0.021, "Te": 0.001}, "spins along [1 −1 0]": {"Gd": 0.024, "Te": 0.004}}}, "ground_state": {"method": "r²SCAN+rVV10", "program": "dft", "energy_above_hull_meV_per_atom": 0, "magnetic_order": "antiferromagnetic"}, "notes_on_the_results": {"notes": ["Spin–orbit coupling is added to the collinear state by second variation, and then self-consistently. In r²SCAN the spin moments within atomic spheres are Gd ±7.06 μB. Without spin–orbit coupling, and on a rough k-mesh, the gap is about 0.6 eV. With the coupling, the narrowest in the self-consistent runs is 0.47 eV.", "The easiest direction comes out as [110]. Spins along [1 −1 0] cost 0.251 meV per magnetic atom more, and along c, the hardest, 0.899. The barrier between the first two is K = 0.180 MJ/m³, to within about 0.015 from the k-points and their smearing. K is less than semilocal functionals can miss by for half-filled f shells, so which direction is easier isn't settled. The order has less symmetry than the crystal, and these directions are for one of its domains.", "In meV per magnetic atom, the energy along [1 −1 0] less that along [110] is made of +0.120 from spin–orbit coupling in second variation, −0.002 from making it self-consistent and +0.133 from the dipolar fields between the atoms (without a sample's shape). Half the change in each element's spin–orbit energy is Cs +0.001, Gd +0.042, Te +0.085. That splits what two elements cause together equally between them, and would add up to the first part if second order were exact.", "Orbital moments are means over a site's atoms, projected on orthogonalised (Löwdin) atomic orbitals, in second variation, and positive where parallel to the atom's spin.", "The dipolar part is summed over the spin density of the run without spin–orbit coupling. It leaves out each atom's field on itself, taking an atom to be all the points that lie nearest to it.", "In its projected form, r²SCAN sees the spin density only along the direction that is being tested, so a tilt of the spins away from that direction has no exchange field.", "The finest k-mesh has 216 points, with a smearing of 0.05 eV. The directions are compared by their free energies at that smearing. The PAW data and the cutoff, of 429 eV, are the defaults of the DFT code.", "The remaining notes are on the crystal's structure and ground state.", "In r²SCAN+rVV10, a gap as narrow as this crystal's is often half the real one, or less."]}, "run_times": {"this_property": ["r²SCAN single point (24 atoms, 3×3×3 k-mesh, spin-polarised): 15 s on 16 vCPUs (Intel Xeon).", "NumPy and SciPy, dipolar sum over the spin density: 12 s on 16 vCPUs (Intel Xeon).", "r²SCAN single point with force-theorem magnetic anisotropy, continued from the converged state (24 atoms, 3×3×3 k-mesh, 6×6×6 k-mesh for the non-self-consistent bands, spin-polarised): 2.5 min on 16 vCPUs (Intel Xeon).", "r²SCAN+SOC single point, 3 runs (24 atoms, 6×6×6 k-mesh, non-collinear): 5.2 to 6.0 min each on 16 vCPUs (Intel Xeon), summing to 17 min.", "Together these used 5.2 vCPU-hours."]}}